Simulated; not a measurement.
{"formula": "SrVTeO6", "space_group": "P-31c", "property": "altermagnetism and spin splitting", "method": {"name": "r²SCAN", "program": "dft", "known_error": "Its classing of a given order agreed with a second analysis for all 137 antiferromagnets in our tests, so it is as sure as the calculated order and structure."}, "notes": ["These values belong to the calculated collinear order, which may well not be the real one, and another order would have others.", "The values leave out spin–orbit coupling.", "The remaining notes are on the crystal's structure and ground state.", "r²SCAN can choose the wrong magnetic order, or give one to a crystal that really has none."], "caution": "The crystal's structure or ground state is in some doubt; see the notes after the results.", "structure": {"cell": {"a": 5.165, "c": 10.699}, "sites": [["Sr", "2b", 0, 0, 0], ["V", "2c", "1/3", "2/3", 0.25], ["Te", "2d", "2/3", "1/3", 0.25], ["O", "12i", 0.0004, 0.3881, 0.6487]], "relaxed_in": "r²SCAN", "starting_structure": "a calculated one from the Alexandria database"}, "values": {"is_altermagnet": false, "largest_spin_moment_within_a_sphere_μB": 0.77}, "ground_state": {"method": "r²SCAN", "program": "dft", "energy_above_hull_meV_per_atom": 22, "magnetic_order": "antiferromagnetic"}, "notes_on_the_results": {"notes": ["In the calculated order, spins are opposed in 2/3 of the V–V pairs at 5.16 Å and in 1/3 at 6.12 Å. The real crystal's pattern can be another.", "It isn't an altermagnet, since a translation takes one spin's atoms to the other's, which makes the two spins' bands the same at every k-point. None of the orders that were searched is one.", "The remaining notes are on the crystal's structure and ground state.", "Without a U, the gap in r²SCAN of a compound with moments on an open d shell can be several times too narrow."]}}